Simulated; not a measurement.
{"material": "P4/nmm LaOBr(001) on Fm-3m TaC(100)", "what": "A dielectric film's permittivity, and the inverse capacitance of its ideal interface, calculated in r²SCAN+rVV10", "check_against_measurements": "The interface capacitance from this method failed its check against measurements, so it is only an ideal, abrupt interface's and shouldn't be taken for a real device's. On six measured capacitors it did worse than guessing, being about 60 m²/F too low for two of amorphous Al₂O₃, for which sapphire stood in, and from 7 too low to 9 too high for the others. The permittivities were far better than guessing, but also missed the bars that were set beforehand: the static one through a few crystals with soft modes, and the electronic one narrowly.", "cell": {"method": "Both lattices are from r²SCAN+rVV10 in VASP, and the electrode is strained to fit the film. This is the pair's smallest fit, whose faces needn't be those that would grow. The learned potential PET-MAD, with D3's dispersion, relaxed 32 placings and chose the endings and how the two lie. r²SCAN+rVV10 in our DFT code then relaxed the stack to 0.01 eV/Å, within any symmetry that it nearly had, and with the electrode's last 3 Å held where that potential left it. The DFT runs have no spin. It wasn't searched for unstable modes, and nothing tests whether the two would react.", "film": {"bulk_lattice_lengths_A": [4.143, 4.143, 7.401], "atoms": 150, "thickness_between_outer_atoms_A": 35.2, "plane_at_the_interface_before_relaxing": "5 Br"}, "electrode": {"bulk_lattice_lengths_A": [4.455, 4.455, 4.455], "atoms": 80, "thickness_between_outer_atoms_A": 9.0, "plane_at_the_interface_before_relaxing": "8 Ta and 8 C", "strain_in_the_plane": "+4.0% and +4.0%"}, "shortest_distance_across": "3.12 Å, from the electrode's Ta to the film's Br"}, "with_frozen_ions": {"method": "r²SCAN+rVV10, with electrons and then holes drawn in by a charged sheet over the film. The ions are frozen.", "program": "our DFT code", "no_value": "The gate changed the filling of the film's own levels by more than our limit, which is 2% of the added carriers, with both electrons and holes. That says nothing of a real stack's leakage, since this functional's gaps are too narrow and the levels may belong to the film's cut faces."}, "bulk_crystal": {"method": "The dielectric response of the film's bulk crystal in r²SCAN+rVV10, along the film's normal, at 0 K and in a fixed cell", "program": "our DFT code", "known_error": "Against measurements, the electronic value was 5% too high on average (41 crystals). The static one was a median of 5% off (43), but up to 60% too high where a mode is soft, and over three times too high in rutile.", "pressure_at_this_lattice_GPa": 0.1, "static_permittivity": 11.1, "electronic_permittivity": 4.27}, "structure": {"about": "As relaxed above. The first 150 atoms are the film's.", "cell_in_the_plane_A": [[4.143, 8.287], [-8.287, 4.143]], "symbols": "Br La O O La Br Br La O O La Br Br La O O La Br Br La O O La Br Br La O O La Br Br La O O La Br Br La O O La Br Br La O O La Br Br La O O La Br Br La O O La Br Br La O O La Br Br La O O La Br Br La O O La Br Br La O O La Br Br La O O La Br Br La O O La Br Br La O O La Br Br La O O La Br Br La O O La Br Br La O O La Br Br La O O La Br Br La O O La Br Br La O O La Br Br La O O La Br Br La O O La Br Ta C Ta C Ta C Ta C Ta C Ta C Ta C Ta C Ta C Ta C Ta C Ta C Ta C Ta C Ta C Ta C Ta C Ta C Ta C Ta C Ta C Ta C Ta C Ta C Ta C Ta C Ta C Ta C Ta C Ta C Ta C Ta C Ta C Ta C Ta C Ta C Ta C Ta C Ta C Ta C", "positions_A": "-2.08 4.14 52.99; -4.15 6.21 51.41; -4.15 4.14 50.22; -2.08 6.21 50.22; -2.08 4.14 49.02; -4.15 6.21 47.53; -2.08 4.14 45.49; -4.15 6.21 44.00; -4.15 4.14 42.80; -2.08 6.21 42.80; -2.08 4.14 41.60; -4.15 6.21 40.11; -2.08 4.14 38.08; -4.15 6.21 36.59; -4.15 4.14 35.39; -2.08 6.21 35.39; -2.08 4.14 34.19; -4.15 6.21 32.70; -2.08 4.14 30.67; -4.15 6.21 29.18; -4.15 4.14 27.98; -2.08 6.21 27.98; -2.08 4.14 26.79; -4.15 6.21 25.30; -2.09 4.14 23.26; -4.15 6.21 21.74; -4.16 4.11 20.57; -2.06 6.20 20.57; -2.08 4.12 19.39; -4.15 6.21 17.98; -2.08 8.28 52.99; -4.15 10.35 51.41; -4.15 8.28 50.22; -2.08 10.35 50.22; -2.08 8.28 49.02; -4.15 10.35 47.53; -2.08 8.28 45.49; -4.15 10.35 44.00; -4.15 8.28 42.80; -2.08 10.35 42.80; -2.08 8.28 41.60; -4.15 10.35 40.11; -2.08 8.28 38.08; -4.15 10.35 36.59; -4.15 8.28 35.39; -2.08 10.35 35.39; -2.08 8.28 34.19; -4.15 10.35 32.70; -2.08 8.28 30.67; -4.15 10.35 29.18; -4.15 8.28 27.98; -2.08 10.35 27.98; -2.08 8.28 26.79; -4.15 10.35 25.30; -2.09 8.27 23.26; -4.15 10.36 21.78; -4.15 8.30 20.57; -2.08 10.35 20.57; -2.06 8.28 19.39; -4.12 10.51 17.81; -6.22 4.14 52.99; -0.01 2.06 51.41; -8.29 4.14 50.22; -6.22 6.21 50.22; -6.22 4.14 49.02; -0.01 2.06 47.53; -6.22 4.14 45.49; -0.01 2.06 44.00; -0.01 -0.01 42.80; -6.22 6.21 42.80; -6.22 4.14 41.60; -0.01 2.06 40.11; -6.22 4.14 38.08; -0.01 2.06 36.59; -0.01 -0.01 35.39; -6.22 6.21 35.39; -6.22 4.14 34.19; -0.01 2.06 32.70; -6.22 4.14 30.67; -0.01 2.06 29.18; -0.01 -0.01 27.98; -6.22 6.21 27.98; -6.22 4.14 26.79; -0.01 2.07 25.30; -6.22 4.14 23.26; -0.01 2.07 21.78; 0.00 0.00 20.59; -6.24 6.21 20.57; -6.24 4.14 19.39; -0.16 2.09 17.81; 2.06 4.14 52.99; -0.01 6.21 51.41; -0.01 4.14 50.22; 2.06 6.21 50.22; 2.06 4.14 49.02; -0.01 6.21 47.53; 2.06 4.14 45.49; -0.01 6.21 44.00; -0.01 4.14 42.80; 2.06 6.21 42.80; 2.06 4.14 41.60; -0.01 6.21 40.11; 2.06 4.14 38.08; -0.01 6.21 36.59; -0.01 4.14 35.39; 2.06 6.21 35.39; 2.06 4.14 34.19; -0.01 6.21 32.70; 2.06 4.14 30.67; -0.01 6.21 29.18; -0.01 4.14 27.98; 2.06 6.21 27.98; 2.07 4.14 26.79; -0.01 6.20 25.30; 2.07 4.13 23.26; 0.00 6.20 21.78; -0.01 4.14 20.57; 2.08 6.20 20.59; -6.22 8.29 19.39; 0.15 6.18 17.81; 2.06 8.28 52.99; -4.15 2.06 51.41; -0.01 8.28 50.22; -2.08 2.06 50.22; 2.06 8.28 49.02; -4.15 2.06 47.53; 2.06 8.28 45.49; -4.15 2.06 44.00; -0.01 8.28 42.80; -2.08 2.06 42.80; 2.06 8.28 41.60; -4.15 2.06 40.11; 2.06 8.28 38.08; -4.15 2.06 36.59; -0.01 8.28 35.39; -2.08 2.06 35.39; 2.06 8.28 34.19; -4.15 2.06 32.70; 2.06 8.28 30.67; -4.15 2.06 29.18; -0.01 8.28 27.98; -2.08 2.06 27.98; 2.06 8.28 26.79; -4.15 2.06 25.30; 2.06 8.28 23.27; -0.01 10.35 21.78; -0.01 8.27 20.59; -2.09 2.07 20.59; 2.06 8.28 19.38; -0.04 10.19 17.81; -5.19 4.14 6.20; -3.11 3.10 6.00; -3.11 3.10 8.30; -0.01 9.31 8.24; -5.21 4.15 10.44; -3.12 3.11 10.48; -3.04 2.97 12.66; -5.20 4.15 12.65; -5.22 4.22 14.69; -3.13 3.15 14.89; -3.11 8.28 6.20; -1.04 7.24 6.00; -1.04 7.24 8.30; -2.08 5.17 8.24; -3.09 8.27 10.44; -1.05 7.24 10.48; -0.91 7.31 12.66; -3.10 8.27 12.65; -3.08 8.20 14.69; -1.09 7.23 14.89; -0.01 9.31 6.20; 2.06 8.28 6.00; 2.06 8.28 8.30; 1.03 6.21 8.24; -0.01 9.35 10.46; 2.06 8.28 10.48; 2.06 8.28 12.72; 0.00 9.33 12.66; 0.00 9.45 14.78; 2.06 8.28 14.95; -1.04 2.06 6.20; -7.26 5.17 6.00; -7.26 5.17 8.30; -4.15 11.39 8.24; -1.01 2.07 10.46; -7.25 5.17 10.48; -7.39 5.10 12.66; -1.03 2.06 12.66; -0.90 2.06 14.78; -7.21 5.19 14.89; -2.08 5.17 6.20; -0.01 4.14 6.00; -0.01 4.14 8.30; -1.04 2.06 8.24; -2.09 5.14 10.44; -0.01 4.14 10.47; -0.01 4.14 12.65; -2.09 5.16 12.65; -2.16 5.14 14.69; -0.01 4.14 14.88; 1.03 6.21 6.20; -5.19 9.31 6.00; -5.19 9.31 8.30; -6.22 7.24 8.24; 0.99 6.20 10.46; -5.19 9.31 10.48; -5.26 9.45 12.66; 1.02 6.21 12.66; 0.89 6.22 14.78; -5.17 9.27 14.89; -4.15 11.39 6.20; -2.08 10.35 6.00; -2.08 10.35 8.30; -3.11 8.28 8.24; -4.15 11.35 10.46; -2.08 10.35 10.47; -2.08 10.35 12.65; -4.16 11.37 12.66; -4.16 11.25 14.78; -2.08 10.35 14.88; -6.22 7.24 6.20; -4.15 6.21 6.00; -4.15 6.21 8.30; -5.19 4.14 8.24; -6.21 7.27 10.44; -4.15 6.21 10.44; -4.15 6.21 12.58; -6.21 7.26 12.65; -6.14 7.27 14.69; -4.15 6.21 14.81"}, "run_times": ["structure search with the learned potential PET-MAD and D3 (230 atoms): 435 s on 16 vCPUs (AMD EPYC).", "r²SCAN+rVV10 relaxation of the stack in our DFT code (230 atoms): 662 s on 16 vCPUs (AMD EPYC).", "r²SCAN+rVV10 gating of the stack with frozen ions in our DFT code, 2 runs (230 atoms): 561 to 602 s each on 32 vCPUs (AMD EPYC).", "r²SCAN+rVV10 dielectric response of the bulk crystal in our DFT code (6 atoms): 66 s on 16 vCPUs (Intel Xeon)."]}